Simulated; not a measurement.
{"formula": "Cu10Fe2Sb4S13", "space_group": "I-42m", "property": "orbital make-up of the electronic states", "method": {"name": "r²SCAN, with Löwdin's projections of the states", "program": "our DFT code", "known_error": "In our tests on 61 crystals, our DFT code and VASP agreed within 0.05 eV on a centre and 1 point on a share nine times in ten, but another choice of orbitals often changes a share by 10 to 60% of itself, and typically moves a centre by 0.1 eV, or by 0.3 for an early metal's d and 0.7 for a metal's p."}, "notes": ["Our DFT code projects the states on free atoms' orbitals, made orthogonal by Löwdin's method, and our own script averages over energy, so counts and shares are approximate.", "A shell's centre is the mean energy of the middle 80% of its filled states, over all its element's atoms, and its marks are the means around their 10% and 90% points. Its count includes its share of the bonds, so a formally empty shell has one too.", "Energies are from the valence-band top, and states are counted down to −12 eV, or −17 for Sb 5s, Sb 5p and S 3p. A shell may have gaps between its marks, so its centre is a mean and needn't be a level. Weight in a distant band can pull a mark far out, and the centre too.", "The shares of the highest filled and the lowest empty state are means over any states that are degenerate with them. Those within 0.3 eV can differ, since a flatter band nearby can outweigh that state.", "The rest of the states lies in shells that aren't named, such as most elements' outer s, or in no orbital, as between the atoms. Most metals' empty p shells aren't projected on, so their neighbours' counts and shares take in part of that weight.", "These states are calculated without spin–orbit coupling, which would split Sb 5p.", "The remaining notes are on the crystal's structure and ground state.", "r²SCAN can choose the wrong magnetic order, or give one to a crystal that really has none."], "caution": "The crystal's structure or ground state is in some doubt; see the notes after the results.", "structure": {"cell": {"a": 10.362, "c": 10.294}, "sites": [["Cu", "4d", 0, 0.5, 0.25], ["Cu", "8f", 0.2225, 0, 0], ["Cu", "8g", 0.252, 0, 0.5], ["Fe", "4e", 0, 0, 0.2263], ["Sb", "8i", 0.2277, 0.2277, 0.2326], ["S", "2a", 0, 0, 0], ["S", "8i", 0.1164, 0.1164, 0.6323], ["S", "16j", 0.1156, 0.3644, 0.8839]], "relaxed_in": "r²SCAN", "starting_structure": "a calculated one from the Materials Project"}, "values": {"filled_shells": {"Cu 3d": {"electrons_per_atom": 9.7, "centre_eV": -2.04, "lower_mark_eV": -4.0, "upper_mark_eV": -0.8}, "Fe 3d": {"electrons_per_atom": 6.4, "centre_eV": -3.36, "lower_mark_eV": -5.5, "upper_mark_eV": -0.7}, "Sb 5s": {"electrons_per_atom": 1.8, "centre_eV": -9.19, "lower_mark_eV": -14.7, "upper_mark_eV": -2.7}, "Sb 5p": {"electrons_per_atom": 2.6, "centre_eV": null, "lower_mark_eV": null, "upper_mark_eV": -1.2}, "S 3p": {"electrons_per_atom": 4.8, "centre_eV": -4.13, "lower_mark_eV": -6.4, "upper_mark_eV": -0.8}}, "shares_within_0.3_eV_of_the_valence_band_top_percent": {"Cu 3d": 47, "S 3p": 36, "Fe 3d": 8, "Sb 5p": 3, "Sb 5s": 1, "the rest": 6}, "shares_within_0.3_eV_of_the_conduction_band_bottom_percent": {"Fe 3d": 56, "S 3p": 15, "Cu 3d": 10, "Sb 5p": 10, "the rest": 8}, "shares_of_the_highest_filled_state_percent": {"Cu 3d": 52, "S 3p": 41, "Sb 5p": 2, "the rest": 5}, "shares_of_the_lowest_empty_state_percent": {"Fe 3d": 53, "S 3p": 13, "Sb 5p": 13, "Cu 3d": 10, "the rest": 10}}, "ground_state": {"method": "r²SCAN", "program": "our DFT code", "energy_above_hull_meV_per_atom": 71, "magnetic_order": "antiferromagnetic"}, "notes_on_the_results": {"notes": ["Part of Sb 5p lies far down, among the s bands, which pull its lower mark down to −11.5 eV, and can pull its centre too, which comes out at −4.61 eV, so neither is given as a value.", "The remaining notes are on the crystal's structure and ground state.", "Without a U, the gap in r²SCAN of a compound with moments on an open d shell can be several times too narrow."]}, "run_times": {"this_property": ["Our DFT code, r²SCAN single point with density of states (58 atoms, 3×3×3 k-mesh, 6×6×6 k-mesh for the density of states, spin-polarised): 15 min on 16 vCPUs (Intel Xeon)."]}}